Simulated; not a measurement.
{"formula": "LaNi5Cu7", "space_group": "Imm2", "property": "electric field gradients and quadrupole couplings", "method": {"name": "r²SCAN", "program": "our DFT code", "known_error": "In our tests on 74 crystals, 83 quadrupole couplings of various elements lay typically 10% from the measured ones, and within 25% four times in five, though small ones can be far off."}, "notes": ["The gradients are for atoms at rest. Vzz is the tensor's principal value of largest size. A coupling is the size of eQVzz/h, for the isotope's tabulated quadrupole moment Q (Stone, IAEA, INDC(NDS)-0833, 2021). A site's number counts its element's sites in the structure's order."], "caution": "Some of these results are doubtful; see the notes after them.", "structure": {"cell": {"a": 4.745, "b": 8.359, "c": 8.353}, "sites": [["La", "2a", 0, 0, 0], ["Ni", "2b", 0, 0.5, 0.2715], ["Ni", "8e", 0.2498, 0.2484, 0.7531], ["Cu", "2a", 0, 0, 0.3566], ["Cu", "2a", 0, 0, 0.6485], ["Cu", "2b", 0, 0.5, 0.7368], ["Cu", "4d", 0, 0.2684, 0.5029], ["Cu", "4d", 0, 0.3559, 0.0049]], "relaxed_in": "r²SCAN", "starting_structure": "a calculated one from the Alexandria database"}, "values": {"sites": {"La": {"Vzz_1e21_V_per_m2": 0.94, "asymmetry": 0.28, "isotope": "139La", "quadrupole_coupling_size_MHz": 4.7, "highest_NQR_line_MHz": 0.999}, "Ni1": {"Vzz_1e21_V_per_m2": 2.0, "asymmetry": 0.12, "isotope": "61Ni", "quadrupole_coupling_size_MHz": 7.82, "highest_NQR_line_MHz": 3.92}, "Ni2": {"Vzz_1e21_V_per_m2": 2.92, "asymmetry": 0.4, "isotope": "61Ni", "quadrupole_coupling_size_MHz": 11.4, "highest_NQR_line_MHz": 5.87}, "Cu1": {"Vzz_1e21_V_per_m2": 3.33, "asymmetry": 0.7, "Vzz_axis": "along c (towards a neighbouring Cu)", "isotope": "63Cu", "quadrupole_coupling_size_MHz": 17.7, "highest_NQR_line_MHz": 9.56}, "Cu2": {"Vzz_1e21_V_per_m2": 3.38, "asymmetry": 0.36, "Vzz_axis": "along c (towards a neighbouring Cu)", "isotope": "63Cu", "quadrupole_coupling_size_MHz": 18.0, "highest_NQR_line_MHz": 9.18}, "Cu3": {"Vzz_1e21_V_per_m2": -4.69, "asymmetry": 0.04, "Vzz_axis": "along b", "isotope": "63Cu", "quadrupole_coupling_size_MHz": 24.9, "highest_NQR_line_MHz": 12.5}, "Cu4": {"Vzz_1e21_V_per_m2": -4.65, "asymmetry": 0.1, "Vzz_axis": "along c", "isotope": "63Cu", "quadrupole_coupling_size_MHz": 24.7, "highest_NQR_line_MHz": 12.4}, "Cu5": {"Vzz_1e21_V_per_m2": 3.29, "asymmetry": 0.88, "Vzz_axis": "along b (towards a neighbouring Cu)", "isotope": "63Cu", "quadrupole_coupling_size_MHz": 17.5, "highest_NQR_line_MHz": 9.8}}}, "ground_state": {"method": "r²SCAN", "program": "our DFT code", "energy_above_hull_meV_per_atom": 43, "magnetic_order": "none"}, "notes_on_the_results": {"notes": ["By Löwdin's projections, Cu2's d orbitals hold 9.76 electrons, and dxy + dx²−y² − (dxz + dyz)/2 − dz² is −0.01, with z along the axis of Vzz; Cu3's d orbitals hold 9.75 electrons, and dxy + dx²−y² − (dxz + dyz)/2 − dz² is +0.02, with z along the axis of Vzz; Cu4's d orbitals hold 9.75 electrons, and dxy + dx²−y² − (dxz + dyz)/2 − dz² is +0.02, with z along the axis of Vzz. These counts move charge from anions to cations, so they compare only between sites with like neighbours, and to about 0.03 electron. A positive imbalance makes Vzz more positive, but uneven p orbitals, which aren't counted, often outweigh it.", "The gradient at Ni1 and Ni2 is less sure than the known error says. In our repeats of gradients over 0.3 × 10²¹ V/m² that passed our other checks, our DFT code's and VASP's sizes differed by over a quarter at 17 of 48 sites of Ni and 12 of 44 of Ir, against 4% of all others.", "At La, Ni1 and Ni2, a coarser mesh of k-points may change the gradient by up to a quarter, or by 0.04 × 10²¹ V/m² where it is small.", "Where the asymmetry is near 1, Vzz's sign and axis say little."]}, "run_times": {"this_property": ["Our DFT code, r²SCAN single point with electric field gradients, 2 runs (13 atoms): 32 s (540 k-points) and 76 s (1,215 k-points) on 16 vCPUs (AMD EPYC).", "Our DFT code, r²SCAN single point (13 atoms, 540 k-points): 45 s on 16 vCPUs (AMD EPYC).", "Together these used 41 vCPU-minutes."]}}